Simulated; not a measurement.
{"formula": "Sr7Hf(BO3)6", "space_group": "R-3", "property": "surface energy and band edges", "of": {"face": "(3 1 -4 2)", "termination": "2 O, with O at 0.10 Å and BO at 0.25 Å beneath it as cut"}, "method": {"name": "r²SCAN on a slab, with HSE06 for the band edges that are marked so", "program": "dft", "known_error": "In our tests on ten faces, ionisation energies were on average 0.4 eV off in HSE06 and 0.8 in r²SCAN, and up to 1.1 and 1.7 too low (MgO), and seven faces' affinities 0.3 and 0.4 eV off on average, and up to 0.9 and 1.2; the surface energy is untested."}, "notes": ["The band edges are the crystal's own, and leave out the face's states in the gap.", "The cut breaks 16.7 Sr–O (2.48 to 2.92 Å), 2.4 B–O (1.36 Å) and 1.2 Hf–O (2.07 Å) bonds per nm², for the two new faces together.", "The slab is bare and stoichiometric. A learned potential (PET-OMat) chose its cut and starting positions, from which r²SCAN relaxed it, with its middle held. A reconstruction may have been missed.", "The values leave out spin–orbit coupling.", "The remaining notes are on the crystal's structure and ground state.", "The gap in r²SCAN is typically 20 to 30% too narrow, by our tests."], "caution": "Some of these results are doubtful; see the notes after them.", "structure": {"cell": {"a": 12.497, "c": 9.413}, "sites": [["Sr", "3a", 0, 0, 0], ["Sr", "18f", 0.0406, 0.4628, 0.316], ["Hf", "3b", 0, 0, 0.5], ["B", "18f", 0.0553, 0.1988, 0.2429], ["O", "18f", 0.0067, 0.7428, 0.7992], ["O", "18f", 0.0399, 0.1561, 0.3844], ["O", "18f", 0.0475, 0.8669, 0.1581]], "relaxed_in": "r²SCAN", "starting_structure": "a calculated one from the Materials Cloud three-dimensional crystals database, as copied in the data set Massive Atomic Diversity", "slab": {"atoms": 224, "thickness_A": 17.7, "surface_cell": {"a": 7.87, "b": 21.32, "gamma": 91.0}}}, "values": {"surface_energy_J_per_m2": 1.23, "ionisation_energy_eV": 5.83, "electron_affinity_eV": 0.83, "ionisation_energy_hse06_eV": 6.63, "electron_affinity_hse06_eV": 0.51, "gap_at_face_eV": 3.09, "filled_surface_states_above_valence_top_eV": 1.28, "empty_surface_states_below_conduction_bottom_eV": 0.63, "tensile_surface_stress_averaged_over_directions_N_per_m": 0.6, "outer_atoms_move_out_from_slab_middle_A": {"O": -0.5}}, "ground_state": {"method": "r²SCAN", "program": "dft", "energy_above_hull_meV_per_atom": 0, "magnetic_order": "none"}, "notes_on_the_results": {"notes": ["Relaxing forms new B–O bonds of 1.44 Å in place of severed ones.", "It moves B atoms by up to 1.3 Å, so the values are of a face that has rearranged, and may no longer end as it was cut.", "The lowest of the face's empty states lies only 1.45 eV under the vacuum level, and so may reach well outside the face.", "The face's states suggest that broken B–O bonds are left dangling, and a face that rebonds can have a far lower energy and other band edges."]}, "run_times": {"this_property": ["The learned potential PET-OMat, first guess at the structure, which DFT may not use (32 atoms): 10 s on 4 vCPUs (AMD EPYC).", "The learned potential PET-OMat, screening and relaxations of candidate slabs, 5 runs: from 9 s (at most 128 atoms) to 25 min (at most 128 atoms, 12 faces) on 16 vCPUs, summing to 43 min.", "r²SCAN relaxation in a fixed cell, 6 runs (cell with vacuum): from 54 s (64 atoms, 9 k-points, 7 steps) to 2.8 min (192 atoms, 4 k-points, 8 steps) on 16 vCPUs (AMD EPYC), summing to 11 min.", "r²SCAN single point, 11 runs: from 16 s (64 atoms, 4 k-points, cell with vacuum) to 1.7 min (224 atoms, 3 k-points, cell with vacuum) on 16 vCPUs (AMD EPYC), summing to 9.2 min.", "r²SCAN single point, 2 runs (32 atoms): 25 s (30 k-points) and 29 s (36 k-points) on 4 vCPUs (AMD EPYC).", "r²SCAN single point with band energies, 3 runs (cell with vacuum): from 2.1 min (96 atoms, 9 k-points, bands at 20 k-points) to 4.6 min (224 atoms, 3 k-points, bands at 11 k-points) on 16 vCPUs (AMD EPYC), summing to 10 min.", "r²SCAN single point with band energies (32 atoms, 3×3×3 k-mesh, bands at 1 k-point): 13 s on 4 vCPUs (AMD EPYC).", "HSE06 single point with band energies (32 atoms, 3×3×3 k-mesh, bands at 1 k-point): 25 s on 16 vCPUs (AMD EPYC).", "HSE06 single point, 3 runs (cell with vacuum): from 70 s (64 atoms, 4 k-points) to 5.2 min (160 atoms, 2 k-points) on 16 vCPUs (AMD EPYC), summing to 8.5 min.", "Together these used 22 vCPU-hours.", "These runs were for 3 cuts of its faces together."]}}